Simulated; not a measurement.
{"fragment": "Zn(C2H5)2", "formula": "ZnC4H10", "covered_by": "C2H5*, 4 in the cell, or 3.6 a nm²", "face": "Mo(110)", "about": "Part of a network of reactions for the thermal atomic layer deposition of Mo on itself. The slab was cut from the crystal at rev-vdW-DF2's lattice (a = 3.149 Å), and is 6.7 Å thick, with its lowest 50% of atoms held. In rev-vdW-DF2's tests of this slab with Cl, CO and an adatom, a finer k-mesh than the energies' moved an energy of adsorption by up to 0.03 eV (1.5%), a wider cell (where the site was the same) by 0.02 eV (0.8%), and more held layers by 0.02 eV (0.9%), where the percentages are of those energies' mean size. ", "method": "Plane-wave PAW DFT in our DFT code. rev-vdW-DF2 made the structures and vibrations, from starts that learned potentials proposed, and r²SCAN+rVV10, optB88-vdW and RPBE are single points on those structures. optB88-vdW is close kin to rev-vdW-DF2, so their agreement shows little. RPBE has no dispersion, so it binds large fragments too weakly, to the slab and to each other. A star marks what is adsorbed. Energies are electronic, with no zero-point energy unless they say so. PET-MAD ran with D3 dispersion. The slab is Mo64, with its lowest 32 atoms held, in a cell of 1.12 nm² by 25 Å, with a dipole correction. Its k-mesh is 2×2 shifted for structures and 3×3 for energies, which are extrapolated from a Gaussian smearing of 0.2 eV. Each energy had a search for lower electronic states. rev-vdW-DF2's also tested for a magnet, and the other methods have spin only where it found one. In a bond or a structure the slab's atoms are marked (s) and the layer's (l), and z is from the slab's highest atom under the layer alone. Atoms count as bonded within 1.22 times the sum of their covalent radii plus 0.1 Å, and hollows of different stacking aren't told apart. Wavenumbers are with the slab held still, so by the reduced mass the stretch of a bond to one of its atoms is too low, by up to about half where that atom is much the lighter. The layer is held still too, so the stretch of a heavy atom's bond to one of its light atoms can be several times too low. The layer's copies are spectators, and whatever the equation names is added to them. Every structure has that same count, which stay whole on the slab but are arranged anew, and its energy is taken against the layer alone, as its own search arranged it, which needn't be the lowest way. What is added can squeeze the spectators into the rest of a small cell, which can cost more than on a wide face at this coverage. Only a metal atom that is added, bare or in a complex, may bond to spectators, and not if one of its ligands is their like. Any other bond to one counts as another species, and so as another step. Whether such a layer would form, or last at a process's temperature, isn't tested here.", "the_layer_alone_in_rev-vdW-DF2": {"copies_by_their_bonds": {"C to 1 Mo; C to 3 Mo; H to 1 Mo (×3)": 4}}, "known_errors": ["Against 9 binding energies of H, O and small molecules on Ru, Rh and Ir, derived from measurements, the mean absolute error was 0.33 eV (29% of the mean size) in rev-vdW-DF2, 0.49 (43%) in r²SCAN+rVV10, 0.33 (29%) in optB88-vdW and 0.29 (25%) in RPBE. In rev-vdW-DF2, all of them were too strong. RPBE's error is mostly that of NH₃ and two alkanes, which it binds too weakly or not at all. In rev-vdW-DF2, 7 differences between them of over 0.2 eV (0.61 on average) were 25% off, and 100% had the right sign. So rev-vdW-DF2 missed our pass mark (0.2 eV and 25%, with differences under 50% off and 85% right in sign). Trends between faces are barely tested. No measured case had a halogen, a precursor or a large ligand, or was on Mo or a compound.", "In all 26 whole reactions that were checked against tabulated enthalpies (of metal halides, carbonyls and RuO₄), all four methods put the way from the gaseous precursor to the film too far uphill, by a mean 1.6 to 1.9 eV a molecule (47% to 57% of the mean size). Their spread doesn't show this error, and how it's shared among the steps is unknown.", "That check is of clean faces. Among spectators only two values were checked, water's binding among O on Ru and CO's barrier to burning among O on Rh (with 0.44 of a layer, against the measured 0.5), and the mean absolute error was 0.18 eV (20% of the mean size) in rev-vdW-DF2, 0.33 (37%) in r²SCAN+rVV10, 0.18 (21%) in optB88-vdW and 0.27 (30%) in RPBE. These are too few for a pass.", "A lower arrangement may exist. A fragment that is no step's reactant has seldom had such a start.", "Of 161 random states and tops on covered faces, a search twice as long from another seed found one lower by over 0.1 eV for 29 (18%), by 1.12 eV at most, and only a higher one for 25. It found one for 1 of the 2 that had none.", "In 14 random cases with no spin in the narrower cells, VASP's r²SCAN+rVV10 gave the saddles' heights over their two ends within 0.008 eV of this program's on average (1.0% of their mean size), and 0.04 eV at worst."], "search": "The learned potential PET-MAD relaxed 56 starts, and then 32 changes to the lowest. The starts brought the free molecule down onto the layer or into a hole in it, or took its poses from the clean face, so a lower form may lie behind a barrier. Some were set aside, as it broke up (1 start). Another learned potential relaxed the lowest again. DFT relaxed 7 of the proposed structures. The given state is from one that was taken from the path of a step.", "reaction": "Zn(C2H5)2(g) → Zn(C2H5)2*", "its_energy_eV": {"covered": {"rev-vdW-DF2": -1.38, "r²SCAN+rVV10": -1.74, "optB88-vdW": -1.48, "RPBE": 0.28, "range": "2.02 eV, 166% of their mean size (0.36 eV without RPBE)", "signs": "differ, but only by RPBE's"}, "clean": {"rev-vdW-DF2": -1.69, "r²SCAN+rVV10": -2.01, "optB88-vdW": -1.71, "RPBE": -0.44}}, "rise_from_the_clean_face_eV": {"rev-vdW-DF2": 0.3, "r²SCAN+rVV10": 0.28, "optB88-vdW": 0.22, "RPBE": 0.72, "range": "0.50 eV, 132% of their mean size (0.08 eV without RPBE)", "signs": "agree"}, "entrance": "PET-MAD pressed the molecule through the layer onto the slab and lifted it off in several ways, and DFT relaxed only the highest point of the lowest one or two, with the height of its centre held and springs that keep its bonds from stretching far, which can raise it. A point whose layer then moved by over 0.8 Å is passed over, so the easiest way in may be lower. It lay 3.9 Å from the slab, and at -0.21 eV against the free molecule in rev-vdW-DF2. So no clear barrier over the gas was seen, but the potential may hide one further in.", "in_rev-vdW-DF2": {"bonded": "Zn to 3 Mo; C to 1 Mo; H to 1 Mo", "bonded_on_the_clean_face": "Zn to 4 Mo; C to 1 Mo; H to 1 Mo", "bonds_to_the_slab_Å": {"Zn1–Mo(s)": [2.71, 2.78, 2.79], "C9–Mo(s)": [2.28], "H10–Mo(s)": [2.01]}, "own_bonds_Å": {"Zn1–C2": 2.0, "C2–C5": 1.53, "Zn1–C9": 2.25, "C9–H10": 1.17, "C9–C12": 1.52}, "bader_charge_e": -0.51, "bader_charges_e": {"Zn1": 0.33, "C2": -0.26, "C5": 0.04, "C9": -0.37, "C12": 0.02}, "work_function_eV": {"the_layer_alone": 3.19, "with_it": 3.55}, "wavenumbers_cm-1": "50 68 78 84 92 117 128 138 172 215 227 233 255 359 465 576 589 882 892 925 960 989 1001 1131 1152 1204 1213 1330 1337 1353 1404 1421 1427 1437 1443 2208 2891 2894 2908 2926 2950 2952 2965 2984 3001", "to_the_nearest_spectators_Å": ["H13–H(l) 2.04", "H10–H(l) 2.20", "Zn1–H(l) 2.51"], "structure_Å": "Zn1 0.00 0.00 2.10; C2 0.66 -0.25 3.98; H3 -0.20 -0.13 4.66; H4 1.33 0.60 4.20; C5 1.37 -1.58 4.25; H6 1.72 -1.67 5.29; H7 2.24 -1.70 3.59; H8 0.70 -2.43 4.06; C9 -1.80 1.33 2.40; H10 -2.46 2.01 1.72; H11 -1.21 2.07 2.98; C12 -2.77 0.58 3.30; H13 -3.38 -0.12 2.72; H14 -2.24 0.00 4.08; H15 -3.46 1.28 3.82; Mo(s) -0.75 -1.37 -0.12; Mo(s) -1.56 1.18 0.13; Mo(s) 1.15 1.32 -0.06; H(l) -3.87 -1.93 1.93; H(l) -1.95 4.15 1.91; H(l) 1.68 1.86 1.97"}, "doubts": ["Some of these results are doubtful; see the notes after them."], "notes_on_the_results": {"doubts": ["In rev-vdW-DF2 2 of 7 starts of Zn(C2H5)2* didn't stay as they were. The lowest of those became Zn(C2H5)* + C2H5*, 0.57 eV below the given state, which may be short-lived.", "In rev-vdW-DF2 1 of 5 starts of Zn(C2H5)2* on the clean face didn't stay as they were. The lowest of those became Zn(C2H5)* + C2H5*, 0.85 eV below the given state, which may be short-lived.", "On PET-MAD 19 of 112 starts of Zn(C2H5)2* on the clean face broke up, so it may split as it lands. Its state is only the lowest that stayed whole."]}, "run_times": ["a search for a fragment's layers with the learned potential PET-MAD (141 atoms): 2,968 s on 16 vCPUs (AMD EPYC).", "anneals by molecular dynamics, and relaxations with a learned potential, and not DFT (92 atoms): 131 s on one shared H100.", "relaxations with a learned potential, and not DFT, 2 runs (92 to 107 atoms): 2 s each on one shared H100.", "rev-vdW-DF2 relaxation of a slab in our DFT code, 12 runs (92 to 107 atoms): 43 to 623 s each on 16 vCPUs (AMD EPYC, Intel Xeon).", "rev-vdW-DF2 single point on a slab in our DFT code, with a search for lower electronic states, 6 runs (92 to 107 atoms): 41 to 695 s each on 16 vCPUs (AMD EPYC, Intel Xeon).", "a search for a fragment's poses with the learned potential PET-MAD (79 atoms): 769 s on 16 vCPUs (AMD EPYC).", "a search for a fragment's poses among spectators with the learned potential PET-MAD (107 atoms): 1,442 s on 16 vCPUs (Intel Xeon).", "r²SCAN+rVV10 single point on a slab in our DFT code, with a search for lower electronic states, 4 runs (92 to 107 atoms): 158 to 453 s each on 16 vCPUs (AMD EPYC, Intel Xeon).", "optB88-vdW single point on a slab in our DFT code, with a search for lower electronic states, 4 runs (92 to 107 atoms): 62 to 251 s each on 16 vCPUs (AMD EPYC, Intel Xeon).", "RPBE single point on a slab in our DFT code, with a search for lower electronic states, 4 runs (92 to 107 atoms): 38 to 180 s each on 16 vCPUs (AMD EPYC, Intel Xeon).", "rev-vdW-DF2 force constants of an adsorbate by finite differences in our DFT code, 3 runs (107 atoms): 504 to 1,046 s each on 16 vCPUs (AMD EPYC, Intel Xeon).", "rev-vdW-DF2 relaxation with a molecule's height held in our DFT code, with the learned potential PET-MAD choosing the steps, 2 runs (107 atoms): 96 to 114 s each on 16 vCPUs (AMD EPYC)."]}